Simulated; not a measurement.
{"formula": "K2Cu5Te5", "space_group": "Cmcm", "property": "plasma frequency and Fermi velocity", "method": {"name": "r²SCAN+rVV10", "program": "The DFT code and BoltzTraP2 26.3.1", "known_error": "In our tests on 28 metals, its plasma frequencies missed the measured ones by 13% in the median and were mostly too high, most of all in the magnets Fe and FeSn, at 1.7 and 2.6 times the measured."}, "notes": ["BoltzTraP2 interpolated the bands from 3084 irreducible k-points. The sums over the Fermi surface are at 300 K, without spin–orbit coupling. The plasma frequency is Drude's, unscreened. All electrons are taken to have one mean free path λ, which isn't calculated. Correlations that make electrons heavier are left out."], "caution": "Some of these results are doubtful; see the notes after them.", "structure": {"cell": {"a": 4.074, "b": 15.88, "c": 18.612}, "sites": [["K", "8f", 0, 0.0157, 0.1179], ["Cu", "4c", 0, 0.8223, 0.25], ["Cu", "8f", 0, 0.2253, 0.5439], ["Cu", "8f", 0, 0.2975, 0.1476], ["Te", "4c", 0, 0.4183, 0.25], ["Te", "8f", 0, 0.3069, 0.6666], ["Te", "8f", 0, 0.3715, 0.0218]], "relaxed_in": "r²SCAN+rVV10", "starting_structure": "a calculated one from the Materials Project"}, "values": {"plasma_frequency_eV": 2.35, "rms_fermi_velocity_1e5_m_per_s": 5.41, "resistivity_times_mean_free_path_1e-16_ohm_m2": 49.0, "lowest_plasma_frequency_eV": 0.29, "highest_plasma_frequency_eV": 3.94, "resistivity_times_mean_free_path_along_best_axis_1e-16_ohm_m2": 17.9, "resistivity_times_mean_free_path_along_worst_axis_1e-16_ohm_m2": null}, "ground_state": {"method": "r²SCAN+rVV10", "program": "dft", "energy_above_hull_meV_per_atom": 0, "magnetic_order": "none"}, "notes_on_the_results": {"notes": ["The plasma frequency is 3.94 eV along a, 0.98 along c and 0.29 along b, with a root mean square of 2.35. On their own k-mesh, these sums have 0.18 states per eV and atom at the Fermi level.", "The resistivity times λ is 17.9 × 10⁻¹⁶ Ω m² along a, 194 along c and 3000 along b, with a harmonic mean of 49.0. A product of over 999 isn't given as a value, since it is only rough, and the k-mesh's noise can make it far too low.", "Its free electrons move almost only along one direction. Such a metal often opens a gap by a Peierls distortion, which needs a larger cell or less symmetry than the relaxation allows."]}, "run_times": {"this_property": ["r²SCAN+rVV10 single point with band energies, 18 runs (24 atoms, 96 k-points): from 29 s (bands at 44 k-points) to 4.6 min (bands at 320 k-points) on 16 vCPUs, summing to 35 min.", "BoltzTraP2, band interpolation and Boltzmann transport, 6 runs (24 atoms, 10 bands): from 2 s (44 irreducible k-points) to 70 s (3,084 irreducible k-points) on 4 vCPUs (AMD EPYC), summing to 91 s.", "Together these used 9.4 vCPU-hours."]}}